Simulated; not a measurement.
{"formula": "Sr2NiPaO6", "space_group": "C2/m", "property": "refractive index and optical absorption", "method": {"name": "r²SCAN+U by independent particles, moved to HSE06's gap, without excitons, local fields, phonons or spin–orbit coupling", "program": "dft", "known_error": "We have no test on magnets, and in our tests on 54 other crystals with direct gaps over 1.2 eV, it missed the refractive index measured below the gap by 3% on average."}, "notes": ["HSE06 can hold up moments and open a false gap in a compound that is really a metal, as many with one d electron or a mixed valence are.", "The onsets share the error of HSE06's gap. In our tests on 44 magnetic insulators of 3d metals, HSE06 missed the measured gap, mostly an edge of absorption, by 0.7 eV on average, and was usually too wide.", "Coordinates of k are in the reciprocal axes of the conventional cell.", "The remaining notes are on the crystal's structure and ground state.", "Few compounds of Pa have been made, so a missing competing phase is likelier than usual.", "In our tests on oxides, the gap in r²SCAN with a U missed measured ones by 0.5 eV on average, and was about as often too wide as too narrow.", "r²SCAN+U can choose the wrong magnetic order, or give one to a crystal that really has none."], "caution": "Some of these results are doubtful; see the notes after them.", "values": {"refractive_index_at_long_wavelengths": 2.23, "electronic_permittivity": 4.99, "refractive_index_at_589_nm": 2.49, "refractive_index_at_589_nm_by_polarisation": {"perpendicular to the bc plane": 2.14, "along b": 2.63, "along c": 2.68}, "birefringence_at_long_wavelengths": 0.291, "birefringence_at_589_nm": 0.538, "abbe_number": null, "onset_of_direct_absorption_at_1_per_μm_eV": 2.07, "onset_above_band_gap_eV": 0.34, "onset_of_direct_absorption_at_10_per_μm_eV": 3.0, "direct_absorption_at_589_nm_per_μm": 1.3, "efficiency_of_an_ideal_solar_cell_0.5_μm_thick_by_direct_absorption_percent": 16.5}, "structure": {"cell": {"a": 10.002, "b": 5.636, "c": 5.742, "beta": 122.85}, "sites": [["Sr", "4i", 0.2569, 0, 0.7711], ["Ni", "2a", 0, 0, 0], ["Pa", "2d", 0, 0.5, 0.5], ["O", "4i", 0.2534, 0, 0.327], ["O", "8j", 0.0396, 0.236, 0.8079]], "relaxed_in": "r²SCAN+U (U = 2.4 eV on Ni)", "starting_structure": "a calculated one from the Alexandria database"}, "ground_state": {"method": "r²SCAN+U", "program": "dft", "energy_above_hull_meV_per_atom": 53, "magnetic_order": "ferromagnetic", "kind_of_order_is_decided_in_this_method": false}, "notes_on_the_results": {"notes": ["Every transition is moved up by 1.47 eV, which makes the least direct gap 2.03 eV, as in HSE06. The band gap in HSE06 is 1.73 eV, and without phonons nothing is absorbed between the two.", "The transition across r²SCAN+U's least direct gap, at a point near k = (0.67, 0, −0.04), is weak: its Kane energy 2|p|²/m is 0.09 eV, as a mean over polarisations. The first transition at that point whose mean Kane energy is 1 eV or more lies 1.43 eV higher.", "Some polarisation reaches 1 per μm at 2.03 eV, and at 2.37 eV all of them do, a spread of 0.33 eV. The first polarisation lies along b and the last at 47° from a, 90° apart.", "Up to 9 eV, the mean ε₂, smoothed by 0.1 eV, has peaks of 5.1 at 3.3 eV, 4.0 at 4.9 eV and 3.7 at 6.6 eV.", "Light of 589 nm lies above the direct gap, so the index there is the real part of a complex one, which we haven't tested and which can change fast with the wavelength. The mean index rises by 0.0688 from 656 to 486 nm, for an Abbe number of 21.7, which doesn't count, since the crystal absorbs at or near those wavelengths.", "Sunlight (AM1.5G) offers 21.5 mA/cm² above the band gap of 1.73 eV, of which a film 500 nm thick on a mirror, with no reflection at its front, absorbs 12.6 by direct transitions. With only the radiative loss of a perfect absorber with that gap, a film's efficiency would be 16.5%. That is as uncertain as the absorption near the edge.", "The shift exceeds the gap that it corrects, so the strength of the absorption near the edge is uncertain. Where that absorption is strong, the index is uncertain too, even at long wavelengths. In a magnet one shift for all transitions is crude, and those within an ion's own shell, which colour many such crystals, are missing. If p, d or f levels of Pa form a band edge, spin–orbit coupling mixes them, which can brighten a weak or forbidden transition, though not one that parity forbids, and can shrink the spread between polarisations. r²SCAN+U misplaces the f levels of Pa, so the transitions from or to them are unreliable.", "The remaining notes are on the crystal's structure and ground state.", "The magnetic order is undecided, since the lowest states are too close to rank with confidence.", "The gap depends on the order: in r²SCAN+U and on the same k-points, another state, with opposed spins and no net moment, has a gap that is 0.18 eV wider."]}, "run_times": {"this_property": ["HSE06 single point with band energies (10 atoms, 48 k-points, bands at 6 k-points, spin-polarised): 2.1 min on 16 vCPUs (Intel Xeon).", "r²SCAN+U single point with independent-particle optics, 2 runs (10 atoms, 320 k-points, spin-polarised): 57 s (1 k-point for the optics, 41 empty bands) and 2.1 min (57 empty bands, k·p interpolation between the k-points) on 16 vCPUs.", "Together these used 83 vCPU-minutes."]}}